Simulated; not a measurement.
{"formula": "AgCu2TaS4", "space_group": "P-42m", "property": "large polarons", "method": {"name": "r²SCAN, by Fröhlich's model and Feynman's solution of it, from the band masses, the Born charges and the vibrations at Γ", "program": "dft", "known_error": "In our tests on six simple semiconductors and halides, the electrons' coupling lay within 20% of the value that follows from measurements in five (listed by Devreese, arXiv:cond-mat/0004497) and was half of it in CuCl (whose measured phonon we took from memory), and holes, edges of d or f bands and compounds of Pb, Bi or Po weren't tested."}, "notes": ["Spin–orbit coupling is left out. Where an edge is made of the levels of Ta, other than s levels, it can change that carrier's mass severalfold, and the other values change with the mass.", "Masses are in electron masses, at the polar phonons' energy from each band edge, and α is the Fröhlich coupling. The model leaves out short-range forces, which can trap a carrier whatever its α.", "The remaining notes are on the crystal's structure and ground state.", "r²SCAN puts Cu's and Ag's filled d levels too high, so such a compound's gap is typically 0.6 to 1.1 eV too narrow, and can close."], "structure": {"cell": {"a": 5.536, "c": 5.982}, "sites": [["Ag", "1a", 0, 0, 0], ["Cu", "2f", 0.5, 0, 0.5], ["Ta", "1c", 0, 0, 0.5], ["S", "4n", 0.2467, 0.2467, 0.287]], "relaxed_in": "r²SCAN", "starting_structure": "a calculated one, made by putting other elements into a structure from the Materials Project or the Crystallography Open Database and relaxing it with the learned potential PET-OMat"}, "values": {"electron_frohlich_coupling": 0.277, "electron_polaron_binding_meV": 9.5, "electron_polaron_mass_m_e": 1.2, "hole_frohlich_coupling": 0.252, "hole_polaron_binding_meV": 8.6, "hole_polaron_mass_m_e": 0.98, "mean_longitudinal_polar_phonon_meV": 34}, "ground_state": {"method": "r²SCAN", "program": "dft", "energy_above_hull_meV_per_atom": 0, "magnetic_order": "none"}, "notes_on_the_results": {"notes": ["ε∞ is 5.31 and ε₀ is 5.67, and 1/ε∞ − 1/ε₀, as a mean over directions, is 0.0120. The longitudinal polar modes that screen most lie between 7 and 51 meV. One mean stands for them only roughly.", "Electrons, at Z: the conductivity mass is 1.2, and α uses ⟨√m⟩² = 1.2. Summed over the polar modes, α is 0.28, and with a mean phonon of 34 meV the length √(ħ/2mω) is 9.6 Å. The polaron is bound by 9.5 meV, and its mass is 1.2. Another valley at X, 0.14 eV further from the gap, is left out.", "Holes, at A: the conductivity mass is 0.94, and α uses ⟨√m⟩² = 0.98, over 2 bands. Summed over the polar modes, α is 0.25, and with a mean phonon of 34 meV the length √(ħ/2mω) is 10.7 Å. The polaron is bound by 8.6 meV, and its mass is 0.98. By direction and band, the masses run from about 0.61 to 2.8 or more, so one mass stands for them only roughly."]}, "run_times": {"this_property": ["r²SCAN DFPT Γ-point phonons, permittivity and Born charges with their ground state (8 atoms, 5×5×5 k-mesh, further k-points of its own for the field's response): 25 s on 16 vCPUs (AMD EPYC).", "r²SCAN single point with band energies, 5 runs (8 atoms, 48 k-points): from 7 s (bands at 4 k-points) to 15 s (bands at 49 k-points) on 4 vCPUs, summing to 53 s.", "Together these used 10 vCPU-minutes."]}}